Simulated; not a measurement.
{"formula": "Zr2Fe3Si", "space_group": "P6_3/mmc", "property": "dilute substitutional solute", "of": {"solute": "As"}, "method": {"name": "r²SCAN supercell, relaxed in a fixed cell and corrected for its strain", "program": "dft", "known_error": "In pure non-magnetic metals, plain r²SCAN missed 22 measured heats of solution by 0.13 eV on average and up to 0.5, 32 changes of volume by 0.6 Å³ and up to 3.8, with transition metals' the worst, and 18 bindings with a vacancy by 0.07 eV and up to 0.2, and all three heats at saturation were 0.3 to 0.7 eV too high; no compound was checked; no magnet was checked in this functional."}, "notes": ["The remaining notes are on the crystal's structure and ground state.", "r²SCAN can give a metal moments that are too large, or that the real one lacks, and can choose the wrong order."], "structure": {"cell": {"a": 4.982, "c": 8.166}, "sites": [["Zr", "4f", "1/3", "2/3", 0.0631], ["Fe", "6h", 0.8307, 0.6614, 0.25], ["Si", "2a", 0, 0, 0]], "relaxed_in": "r²SCAN", "starting_structure": "a calculated one from the Materials Project"}, "values": {"replaces": "Si", "heat_of_solution_from_its_element_eV": -1.53, "chemical_potential_of_the_replaced_atom_for_that_heat_from_its_element_eV": -1.6, "heat_of_solution_at_saturation_eV": 0.69, "change_of_volume_Å3_per_solute_atom": 3.1}, "ground_state": {"method": "r²SCAN", "program": "dft", "energy_above_hull_meV_per_atom": 0, "magnetic_order": "ferrimagnetic"}, "notes_on_the_results": {"notes": ["One atom of As took the place of one of Si or Fe or Zr in a ferrimagnetic supercell of 48 atoms that repeats every 9.6 Å, and the atoms were relaxed in the fixed cell. Each of three unlike sites was calculated.", "Its heat of solution on Si is −1.53 eV, counted from black As (space group Cmce, not its usual form), so dissolving it gives off heat. That is for the growth of the host that favours the solute most, with a chemical potential, counted from the element at 0 K, of −1.60 eV for Si, in equilibrium with solid ZrFe₂ from the Materials Project and solid Zr₃Si₂ from the Materials Project. The heat would be −0.16 eV on Fe and 0.66 eV on Zr, in the growth that favours each. So those differences needn't be site preferences. The As prefers the site of Si to that of Fe by 1.37 eV where the host is grown poorest in Si or Fe, and the site of Si to that of Fe by 1.32 eV where it is poorest in Zr. At saturation the heat on Si is 0.69 eV, with chemical potentials, counted from the elements at 0 K, of −2.19 eV for As and −1.57 eV for Si, in equilibrium with solid ZrFe₂ from the Materials Project, solid ZrFe₅ (structure by analogy) and solid Zr₅Si₂As₂ from Alexandria. That heat depends on how stable solid ZrFe₅ and solid Zr₅Si₂As₂ really are, for which only a predicted structure was used. The higher the heat at saturation, the less dissolves.", "With the As on Si, relaxing moves the nearest atoms: 6 Fe by 0.03 Å outwards; 6 Zr by 0.02 Å outwards. The As stays on the site, and as nearest neighbours has 6 Fe at 2.55 Å and 6 Zr at 2.94 Å. By the cell's stress and the host's bulk modulus, each atom of As would swell the crystal by 3.1 Å³, or 21% of a mean atom's volume. The As has next to no moment. It changes the crystal's net moment by +0.61 μB.", "On Fe the As would change the volume by +5.7 Å³, and has 4 Fe at 2.42 to 2.63 Å, 2 Si at 2.75 Å and 6 Zr at 2.93 Å. On Zr it would change the volume by −1.1 Å³, and has 4 Zr at 2.74 to 3.03 Å, 9 Fe at 2.75 to 3.23 Å and 3 Si at 3.11 Å.", "No site between the atoms was calculated. Each cell was relaxed again after the As had been pushed 0.3 Å off its place, so that no symmetry could hold it. That gained no more than 0.02 eV. A lower form may still have been missed. Zero-point motion and the entropy of vibrations are left out."]}, "run_times": {"this_property": ["Choice of a supercell: 3 s on 16 vCPUs (AMD EPYC).", "r²SCAN single point (12 atoms, 864 k-points, spin-polarised): 66 s on 4 vCPUs (AMD EPYC 9R45).", "r²SCAN single point, 5 runs (spin-polarised): from 27 s (12 atoms, 864 k-points) to 5.4 min (48 atoms, 6×6×6 k-mesh) on 16 vCPUs (AMD EPYC), summing to 13 min.", "r²SCAN relaxation in a fixed cell, 9 runs (48 atoms, 3×3×3 k-mesh, spin-polarised): from 41 s (4 steps) to 2.2 min (5 steps) on 16 vCPUs (AMD EPYC), summing to 13 min.", "Together these used 6.9 vCPU-hours.", "Its runs, timed or not, include those on the perfect crystal, but not any shared ones behind its elements' energies and its competing phases."]}}